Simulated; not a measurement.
{"property": "core-level binding energies and their shifts (XPS)", "surface": "bare Si(111), with adatoms and rest atoms (2×2)", "species": "HfCl4 (hafnium tetrachloride), adsorbed whole. Its Hf is bonded to 1 Si of the surface; 1 of its Cl is bonded to 1 Si of the surface.", "structure_from": "r²SCAN+rVV10 in our DFT code relaxed it, after a search with a learned potential. It's the lowest structure found in which the adsorbate stays whole, but the search also met a lower product of a reaction. In that functional it lies at -1.22 eV from the clean slab and the free adsorbate.", "series": ["Core levels after adsorption of the compounds MCl4 on bare Si(111), with adatoms and rest atoms (2×2), changing the central atom M", "Core levels after adsorption of HfCl4 on Si(111), changing how the surface is ended"], "slab": "The slab was cut from the bulk crystal, with 3 bilayers, adatoms on T4 sites and an H-capped back. The lowest bilayer and its H are held. Here its cell has 75 Si, 12 H, Hf and 4 Cl in all, on 1.54 nm², which makes 0.65 of the added species per nm². The (2×2) pattern is a model of the real face's larger 7×7 reconstruction.", "definition": "A binding energy is the energy that takes one electron out of that atom's core shell, with the other electrons relaxed and the nuclei held, as in the main line of an X-ray photoelectron spectrum (XPS). It counts from the clean face's vacuum level, with the substrate's own lines held where they are on the clean face, as spectra are aligned in practice. A measured spectrum counts from the sample's Fermi level, and so lies several eV lower, so it's the distances between the lines here, the substrate's included, that compare with one. A shift is this line less the other, so that a positive one is a higher binding energy. Its initial-state part is the change in the depth of the shell's Kohn–Sham level without a hole, and its final-state part is the rest, which is negative where the hole is better screened. Satellites, multiplets and vibrations are left out.", "method": "Plane-wave PAW DFT in VASP 6.6.1, in r²SCAN, HSE06 and PBEsol, all on that one structure, with a cutoff of 450 eV, real-space projectors, Gaussian smearing of 0.05 eV, a shifted 2×2 mesh, and the Coulomb kernel cut off across the vacuum. The PAW files are Si_GW, H, Hf_sv_GW and Cl_GW. Each energy is the difference of two self-consistent total energies, with and without the hole (ΔSCF). The hole is spherical and has no spin, and the rest of the core is frozen. The runs have no spin. The electron leaves the slab. Our own classical correction turns the thin slab, with a hole in every cell, into a thick solid with one hole. It treats the hole as a charge in a layered dielectric (after Komsa and Pasquarello, Phys. Rev. Lett. 110, 095505, 2013), whose permittivity is the slab's own answer to a field in r²SCAN. With a hole the bands' fillings are held, with few or no empty bands, so VASP's warnings of too few bands and of their order are expected. The energy is minimised until a step gains under 3 meV, or for at most 16 steps (twice, if those still gain over 30), in PBEsol from the ground state's orbitals, and then in each other functional from the last one's. That aims at the state which grows out of the ground state, though where the hole pulls an empty level down, electrons can drift into it. HSE06 took one point of that mesh, plus r²SCAN's change from there to the whole mesh. Charges are Bader's, from critic2, and count the hole's own. They're only a rough guide to a shift, since a hole makes its atom's basin swell, and the border between two atoms of one element moves easily. So a species' gain of Bader electrons overstates what the hole draws from the slab, most of all where its atom is bonded to the surface. A bond here is a distance within about 0.4 Å of the sum of two covalent radii.", "scale": "The calculation gives only differences, so each functional is made to match one measured line of each element, which no shift depends on: Hf 4f7/2 at 14.2 eV from the Fermi level in hafnium (as given by the X-Ray Data Booklet), with HSE06 made to match r²SCAN on HfCl4 gas instead; Cl 2p3/2 at 207.39 eV in HCl gas (as given by Beach, 1985); Si 2p3/2 at 107.1 eV in SiH4 gas (our estimate from the 107.3 eV that Ozaki et al., 2016 give for Si 2p, which we take for the doublet's centre). ", "known_errors": "Our lab check was on bare and ended faces of Si, Ge, diamond and SiC, small organic molecules on Si and Ge, and bare III–V faces. r²SCAN missed 31 measured shifts between two lines of one element in one sample by 0.12 eV on average, or 25% of their mean size (HSE06 by 0.12 eV and PBEsol by 0.14 eV), and by 0.6 at most, and had the right sign in 24 of the 25 of 0.2 eV or more. It missed 6 distances between lines of unlike elements by 0.17 eV on average, or 0.06% (HSE06 by 0.16 eV and PBEsol by 0.24 eV), and by 0.3 at most. In a change of those from one species or surface to another it missed by 0.23 eV, or 25% of the changes' mean size. That met our own marks. It had no case like this one, with such a species on this sort of substrate, so these values' errors may be larger. A transition metal's own line in a compound is less sure: r²SCAN missed 6 measured shifts of Ti, Cr, Fe and Co between gases by 0.45 eV on average, or 18% (HSE06 by 0.30 eV). The scale of Hf is set in a metallic crystal, and carries over to other materials less well. On such scales r²SCAN's binding energies of gases were off from measurements by -0.1 to +0.1 eV for Sn, -1.2 to -0.3 eV for Ti, -1.1 to -0.3 eV for Cr, +0.3 to +0.4 eV for Fe and +0.2 to +0.9 eV for Co (at most 0.3%), and no other element was tested. A distance between such a line and another element's has that error too, and shifts between like compounds should be surer. On the molecules by which we chose the PAW files, r²SCAN's shifts differed on average from those of all-electron PySCF, whose whole core relaxes, by 0.04 eV for Hf (2%; 3 molecules; 0.25 eV in the final-state part alone), 0.09 eV for Cl (3%; 7 molecules; 0.03 eV in the final-state part alone) and 0.18 eV for Si (7%; 6 molecules; 0.11 eV in the final-state part alone). In tests on a few insulators and semiconductors, a line moved by 0.03 eV on average and 0.16 at most with the holes twice as far apart, at the same coverage (21 holes, in PBEsol); by 0.03 eV on average and 0.10 at most with a thicker slab (9 holes, in PBEsol); by 0.01 eV on average and 0.08 at most with a finer k-mesh (15 holes, in PBEsol); by 0.03 eV on average and 0.13 at most with a cutoff of 600 eV and exact projectors (9 holes, in r²SCAN). No shift of a surface species from a free molecule was checked against measurements, and such a one also has the error of the face's vacuum level. The lines are for this coverage, and include the field of the species in the other cells. In three PBEsol tests outside metals, a quarter of the coverage moved a line by 0.14 to 0.37 eV, or 14 to 27% of the species' change to the vacuum level. A line also depends on its structure: bonds 0.02 Å shorter moved one molecule's Hf 4f by 0.22 eV.", "doubts_on_the_structure": ["It counts as whole, but has 1 Hf–Cl bond stretched by over 18%, and so has gone part of the way to a reaction."], "substrate": {"about": "Its own lines are of a hole on one atom near the clean slab's middle, which is only 4 Å under its outermost atoms, moved by their initial-state shifts to the mean of that element's atoms there.", "binding_energy_eV": {"Si 2p3/2": {"r²SCAN": 104.08, "HSE06": 104.1, "PBEsol": 104.23}}, "electronic_permittivity_in_the_slab's_middle_in_r²SCAN": 14.5, "change_of_the_vacuum_level_from_the_clean_face's_in_r²SCAN_eV": 0.22}, "lines": [{"line": "Hf 4f7/2", "atom": "Hf1", "which_is": "Hf in HfCl4, bonded to 4 Cl, and to Si of the surface", "atoms_like_it_with_itself": 1, "bond_lengths_ang": {"Cl": [2.3, 2.37, 2.37, 2.72], "surface Si": [2.73]}, "height_over_the_clean_face's_outermost_heavy_atom_ang": 1.6, "doubt": "Its energy was slow to settle, probably as electrons drifted into a level that the hole pulls down. So every functional's value may include some or all of that transfer, and a measured line may be split, or lie higher. ", "binding_energy_eV": {"r²SCAN": 21.72, "HSE06": 21.71, "PBEsol": 21.36}, "shifts": [{"from": "free HfCl4's Hf bonded to 4 Cl", "eV": {"r²SCAN": -2.55, "HSE06": -2.55, "PBEsol": -2.53}, "initial-state_part_in_r²SCAN_eV": -0.27, "final-state_part_in_r²SCAN_eV": -2.28}], "in_r²SCAN": {"bader_charge_without_and_with_the_hole_e": [2.15, 1.9], "species'_gain_of_bader_electrons_with_the_hole": 0.72, "correction_for_the_hole's_images_already_included_eV": 2.06}}, {"line": "Cl 2p3/2", "atom": "Cl2", "which_is": "Cl in HfCl4, bonded to Hf, and to Si of the surface", "atoms_like_it_with_itself": 1, "bond_lengths_ang": {"Hf": [2.72], "surface Si": [2.25]}, "height_over_the_clean_face's_outermost_heavy_atom_ang": 2.2, "binding_energy_eV": {"r²SCAN": 204.15, "HSE06": 204.12, "PBEsol": 204.11}, "shifts": [{"from": "free HfCl4's Cl bonded to Hf", "eV": {"r²SCAN": -1.97, "HSE06": -2.03, "PBEsol": -2.03}, "initial-state_part_in_r²SCAN_eV": 0.28, "final-state_part_in_r²SCAN_eV": -2.25}], "in_r²SCAN": {"bader_charge_without_and_with_the_hole_e": [-0.72, -0.05], "species'_gain_of_bader_electrons_with_the_hole": 0.31, "correction_for_the_hole's_images_already_included_eV": 2.11}}, {"line": "Cl 2p3/2", "atom": "Cl3", "which_is": "Cl in HfCl4, bonded to Hf", "atoms_like_it_with_itself": 2, "bond_lengths_ang": {"Hf": [2.37]}, "height_over_the_clean_face's_outermost_heavy_atom_ang": 1.7, "binding_energy_eV": {"r²SCAN": 203.52, "HSE06": 203.49, "PBEsol": 203.52}, "shifts": [{"from": "free HfCl4's Cl bonded to Hf", "eV": {"r²SCAN": -2.61, "HSE06": -2.66, "PBEsol": -2.61}, "initial-state_part_in_r²SCAN_eV": -0.76, "final-state_part_in_r²SCAN_eV": -1.85}], "in_r²SCAN": {"bader_charge_without_and_with_the_hole_e": [-0.64, 0.04], "species'_gain_of_bader_electrons_with_the_hole": 0.26, "correction_for_the_hole's_images_already_included_eV": 2.16}}, {"line": "Cl 2p3/2", "atom": "Cl4", "which_is": "Cl in HfCl4, bonded to Hf", "atoms_like_it_with_itself": 1, "bond_lengths_ang": {"Hf": [2.3]}, "height_over_the_clean_face's_outermost_heavy_atom_ang": 2.8, "binding_energy_eV": {"r²SCAN": 204.13, "HSE06": 204.12, "PBEsol": 204.11}, "shifts": [{"from": "free HfCl4's Cl bonded to Hf", "eV": {"r²SCAN": -2.0, "HSE06": -2.03, "PBEsol": -2.03}, "initial-state_part_in_r²SCAN_eV": -0.37, "final-state_part_in_r²SCAN_eV": -1.63}], "in_r²SCAN": {"bader_charge_without_and_with_the_hole_e": [-0.57, 0.1], "species'_gain_of_bader_electrons_with_the_hole": 0.32, "correction_for_the_hole's_images_already_included_eV": 2.31}}, {"line": "Si 2p3/2", "atom": "Si5", "which_is": "surface Si bonded to 3 Si, and to Hf of the species", "atoms_like_it_with_itself": 1, "bond_lengths_ang": {"Si": [2.34, 2.34, 2.36], "species Hf": [2.73]}, "height_over_the_clean_face's_outermost_heavy_atom_ang": -1.0, "binding_energy_eV": {"r²SCAN": 103.78, "HSE06": 103.85, "PBEsol": 103.96}, "shifts": [{"from": "the substrate's own line", "eV": {"r²SCAN": -0.29, "HSE06": -0.25, "PBEsol": -0.27}, "initial-state_part_in_r²SCAN_eV": -0.38, "final-state_part_in_r²SCAN_eV": 0.09}], "in_r²SCAN": {"bader_charge_without_and_with_the_hole_e": [-0.01, -1.46], "correction_for_the_hole's_images_already_included_eV": 1.89}}, {"line": "Si 2p3/2", "atom": "Si6", "which_is": "surface Si bonded to 4 Si, and to Cl of the species", "atoms_like_it_with_itself": 1, "bond_lengths_ang": {"Si": [2.43, 2.43, 2.53, 2.56], "species Cl": [2.25]}, "height_over_the_clean_face's_outermost_heavy_atom_ang": 0.1, "binding_energy_eV": {"r²SCAN": 105.08, "HSE06": 105.18, "PBEsol": 105.12}, "shifts": [{"from": "the substrate's own line", "eV": {"r²SCAN": 1.01, "HSE06": 1.08, "PBEsol": 0.9}, "initial-state_part_in_r²SCAN_eV": 1.13, "final-state_part_in_r²SCAN_eV": -0.12}], "in_r²SCAN": {"bader_charge_without_and_with_the_hole_e": [0.4, -0.41], "correction_for_the_hole's_images_already_included_eV": 1.83}}], "agreement_of_the_functionals": {"shifts_whose_sign_they_agree_on": 6, "shifts_whose_sign_they_disagree_on": 0, "their_mean_span": "0.06 eV, or 4% of the shifts' mean size"}, "clean_face's_top_atoms'_binding_energies_in_r²SCAN_eV": ["Si bonded to 4 Si, 0.0 Å deep: 104.58", "Si bonded to 3 Si, 0.7 Å deep: 103.16", "Si bonded to 4 Si, 1.3 Å deep: 104.15", "Si bonded to 4 Si, 1.8 Å deep: 104.14"], "structure": {"about": "In Å, with z along the outward normal. The atoms with lines are numbered, and the rest of the species and the slab's nearest atoms follow.", "cell_ang": [[13.315, 0.0, 0.0], [-6.657, 11.531, 0.0], [0.0, 0.0, 23.0]], "atoms": ["Hf1 0.00 0.00 0.00", "Cl2 1.32 -2.28 0.65", "Cl3 2.21 0.87 0.09", "Cl4 -0.98 1.69 1.21", "Si5 -0.46 0.80 -2.57", "Si6 1.67 -2.88 -1.49", "Cl -1.85 -1.48 0.08", "Si -1.57 -1.05 -3.48", "Si 1.70 0.83 -3.48", "Si -1.57 2.72 -3.38", "Si -0.32 -3.01 -2.87", "Si 2.77 -1.22 -2.87", "Si 2.74 -4.75 -2.81", "Si 1.73 -3.00 -4.04"]}, "run_times": ["the ground state of a slab in VASP, in PBEsol and then r²SCAN, with its answer to a field (92 atoms): 642 s on 16 vCPUs (Intel Xeon).", "the ground state of a slab in VASP, in PBEsol and then r²SCAN and then HSE06 (92 atoms): 1,187 s on 16 vCPUs (AMD EPYC).", "a core hole of a slab in VASP, in PBEsol and then r²SCAN, 6 runs (92 atoms): 365 to 571 s each on 16 vCPUs (AMD EPYC, Intel Xeon).", "a core hole of a slab in VASP, in PBEsol and then r²SCAN and then HSE06, 6 runs (92 atoms): 753 to 1,010 s each on 16 vCPUs (AMD EPYC, Intel Xeon)."]}